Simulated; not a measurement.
{"series": "SiF3CH3*, on the clean faces of conductors", "what_changes": "the face", "about": "These values are gathered from the members' own records, and the series may have further members that aren't given here. A pair of members is compared in the methods that have both. The methods disagree on it if two put it in opposite orders, each by more than any stated margin, and it's otherwise too close to tell if one is within that margin. Signs are counted likewise. A percentage is null where the mean size is within the margin. Agreement between methods doesn't show that they're right.", "quantities": [{"quantity": "the energy of SiF3CH3(g) → SiF3CH3*, in eV", "methods_and_checks": ["Plane-wave PAW DFT. rev-vdW-DF2 made the structures and vibrations, from starts that learned potentials proposed, and r²SCAN+rVV10, optB88-vdW and RPBE are single points on those structures. optB88-vdW is close kin to rev-vdW-DF2, so their agreement shows little, and RPBE has no dispersion, so it binds large fragments too weakly. A star marks what is adsorbed. Each fragment is alone in its cell on a clean face, where a film that grows is crowded and rough. Energies are electronic, with no zero-point energy unless they say so. Against 9 binding energies of H, O and small molecules on Ru, Rh and Ir, derived from measurements, the mean absolute error was 0.33 eV (29% of the mean size) in rev-vdW-DF2, 0.49 (43%) in r²SCAN+rVV10, 0.33 (29%) in optB88-vdW and 0.29 (25%) in RPBE. In rev-vdW-DF2, all of them were too strong. RPBE's error is mostly that of NH₃ and two alkanes, which it binds too weakly or not at all. In rev-vdW-DF2, 7 differences between them of over 0.2 eV (0.61 on average) were 25% off, and 100% had the right sign. So rev-vdW-DF2 missed our pass mark (0.2 eV and 25%, with differences under 50% off and 85% right in sign). Trends between faces are barely tested. No measured case had a halogen, a precursor or a large ligand, or was on Mo or a compound."], "members": [{"member": "C49-TiSi₂(021)", "rev-vdW-DF2": -0.28, "r²SCAN+rVV10": -0.3, "optB88-vdW": -0.36, "RPBE": 0.07}, {"member": "C54-TiSi₂(111)", "rev-vdW-DF2": -0.27, "r²SCAN+rVV10": -0.3, "optB88-vdW": -0.36, "RPBE": 0.11}, {"member": "C54-TiSi₂(131)", "rev-vdW-DF2": -0.78, "r²SCAN+rVV10": -0.9, "optB88-vdW": -0.87, "RPBE": -0.19}, {"member": "CoSi₂(110)", "rev-vdW-DF2": -0.29, "r²SCAN+rVV10": -0.38, "optB88-vdW": -0.39, "RPBE": 0.1}, {"member": "CoSi₂(111)", "rev-vdW-DF2": -0.27, "r²SCAN+rVV10": -0.3, "optB88-vdW": -0.36, "RPBE": 0.11}, {"member": "CsCl-type RuSi(110)", "rev-vdW-DF2": -0.28, "r²SCAN+rVV10": -0.35, "optB88-vdW": -0.37, "RPBE": 0.14}, {"member": "HfSi(210)", "rev-vdW-DF2": -0.57, "r²SCAN+rVV10": -0.69, "optB88-vdW": -0.66, "RPBE": 0.0}, {"member": "Ir(111)", "rev-vdW-DF2": -0.29, "r²SCAN+rVV10": -0.43, "optB88-vdW": -0.39, "RPBE": 0.17}, {"member": "MnP-type RhSi(011)", "rev-vdW-DF2": -0.32, "r²SCAN+rVV10": -0.39, "optB88-vdW": -0.41, "RPBE": 0.13}, {"member": "Mo(110)", "rev-vdW-DF2": -0.32, "r²SCAN+rVV10": -0.46, "optB88-vdW": -0.41, "RPBE": 0.23}, {"member": "Mo₃Si(110)", "rev-vdW-DF2": -0.32, "r²SCAN+rVV10": -0.38, "optB88-vdW": -0.41, "RPBE": 0.15}, {"member": "Mo₅Si₃(110)", "rev-vdW-DF2": -0.31, "r²SCAN+rVV10": -0.34, "optB88-vdW": -0.4, "RPBE": 0.11}, {"member": "NbSi₂(10-12)", "rev-vdW-DF2": -0.31, "r²SCAN+rVV10": -0.33, "optB88-vdW": -0.39, "RPBE": 0.09}, {"member": "NiSi(010)", "rev-vdW-DF2": -0.27, "r²SCAN+rVV10": -0.33, "optB88-vdW": -0.36, "RPBE": 0.14}, {"member": "NiSi(111)", "rev-vdW-DF2": -0.31, "r²SCAN+rVV10": -0.35, "optB88-vdW": -0.4, "RPBE": 0.11}, {"member": "NiSi₂(111)", "rev-vdW-DF2": -0.27, "r²SCAN+rVV10": -0.3, "optB88-vdW": -0.36, "RPBE": 0.12}, {"member": "Pt(111)", "rev-vdW-DF2": -0.31, "r²SCAN+rVV10": -0.44, "optB88-vdW": -0.41, "RPBE": 0.17}, {"member": "PtSi(011)", "rev-vdW-DF2": -0.29, "r²SCAN+rVV10": -0.34, "optB88-vdW": -0.39, "RPBE": 0.13}, {"member": "Ru(0001)", "rev-vdW-DF2": -0.29, "r²SCAN+rVV10": -0.44, "optB88-vdW": -0.39, "RPBE": 0.2}, {"member": "TaSi₂(10-12)", "rev-vdW-DF2": -0.31, "r²SCAN+rVV10": -0.34, "optB88-vdW": -0.4, "RPBE": 0.08}, {"member": "Ti₅Si₃(0001)", "note": "It has no spin in r²SCAN+rVV10, which would make the slab a stronger magnet. Its energy includes rev-vdW-DF2's change with spin less the clean slab's, of -0.01 eV. It had the program's warning on its electronic state: unconfirmed state.", "rev-vdW-DF2": -1.39, "r²SCAN+rVV10": -1.52, "optB88-vdW": -1.4, "RPBE": -0.38}, {"member": "W(110)", "rev-vdW-DF2": -0.3, "r²SCAN+rVV10": -0.44, "optB88-vdW": -0.39, "RPBE": 0.21}, {"member": "ZrSi₂(021)", "rev-vdW-DF2": -0.28, "r²SCAN+rVV10": -0.32, "optB88-vdW": -0.37, "RPBE": 0.11}, {"member": "hexagonal MoSi₂(10-11)", "rev-vdW-DF2": -0.31, "r²SCAN+rVV10": -0.34, "optB88-vdW": -0.4, "RPBE": 0.09}, {"member": "tetragonal MoSi₂(110)", "rev-vdW-DF2": -0.4, "r²SCAN+rVV10": -0.5, "optB88-vdW": -0.49, "RPBE": 0.16}, {"member": "tetragonal MoSi₂(112)", "rev-vdW-DF2": -0.3, "r²SCAN+rVV10": -0.34, "optB88-vdW": -0.38, "RPBE": 0.11}, {"member": "tetragonal WSi₂(112)", "rev-vdW-DF2": -0.3, "r²SCAN+rVV10": -0.34, "optB88-vdW": -0.38, "RPBE": 0.12}, {"member": "δ-Ni₂Si(100)", "rev-vdW-DF2": -0.42, "r²SCAN+rVV10": -0.61, "optB88-vdW": -0.51, "RPBE": 0.15}], "agreement": {"margin": 0.05, "all methods but RPBE": {"on_each_member's_sign": {"agree": 28, "disagree": 0}, "on_each_pair's_order": {"agree": 123, "disagree": 0, "too_close_to_tell": 255}}, "all methods": {"on_each_member's_sign": {"agree": 2, "disagree": 25, "too_close_to_tell": 1}, "on_each_pair's_order": {"agree": 80, "disagree": 83, "too_close_to_tell": 215}}, "r²SCAN+rVV10 against rev-vdW-DF2": {"on_each_member's_sign": {"agree": 28, "disagree": 0}, "on_each_pair's_order": {"agree": 123, "disagree": 0, "too_close_to_tell": 255}, "mean_difference": -0.0764, "mean_absolute_difference_as_percent_of_the_mean_size": 20.7, "mean_absolute_difference_in_changes_between_members_as_percent_of_their_mean_size": 36.7}, "optB88-vdW against rev-vdW-DF2": {"on_each_member's_sign": {"agree": 28, "disagree": 0}, "on_each_pair's_order": {"agree": 124, "disagree": 0, "too_close_to_tell": 254}, "mean_difference": -0.0875, "mean_absolute_difference_as_percent_of_the_mean_size": 23.6, "mean_absolute_difference_in_changes_between_members_as_percent_of_their_mean_size": 7.3}, "RPBE against rev-vdW-DF2": {"on_each_member's_sign": {"agree": 2, "disagree": 25, "too_close_to_tell": 1}, "on_each_pair's_order": {"agree": 81, "disagree": 9, "too_close_to_tell": 288}, "mean_difference": 0.468, "mean_absolute_difference_as_percent_of_the_mean_size": 126.4, "mean_absolute_difference_in_changes_between_members_as_percent_of_their_mean_size": 73.0}}}]}